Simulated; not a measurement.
{"material": "amorphous Ti₀.₈Ga₀.₂O₁.₉ on 4H-SiC", "family": "amorphous insulators on GaN and silicon carbide", "design": {"channel": "4H-SiC", "host": "Ti", "guest": "Ga", "share": 0.2, "nitrogen": 0}, "what": "one periodic stack of amorphous Ti₀.₈Ga₀.₂O₁.₉ and 4H-SiC(0001), with two interfaces", "formula": "Ga6Ti24C120H24O69Si120", "method": "Quenched from the melt with the learned potential PET-MAD, and partly relaxed in r²SCAN with the channel's inner planes held. The barriers use this stack's line-up, HSE06 edges for the channel, and dielectric-dependent PBE0 edges for the vibrating glass. The channel is two mirrored halves, whose backs are capped with hydrogen and face each other across a gap.", "check_against_measurements": {"summary": "Barriers for holes were compared with 18 photoemission values from three groups, mostly of simple oxides on GaN. A change of insulator within one group's values was 0.63 eV off, against 1.03 eV for predicting no change, but among the metal oxides alone it was hardly better than predicting no change. Barriers for electrons failed the same check (1.6 eV off, no better than no change), and oxynitrides, the interface's own dipole and the other properties are unchecked.", "properties": {"barrier for holes": {"bar": "missed, with an error in a change of 0.63 eV, where 0.5 was allowed and predicting no change gives 1.03", "least_change_taken_as_resolved": "0.65 eV"}}, "failed": {"barrier for electrons": "an error in a change of 1.63 eV, against a bar of 0.50 and 1.60 for predicting no change"}}, "known_limit": "Against 12 measured cases on GaN and SiC, ten of this method's conduction edges were within about 0.8 eV, as often high as low. MgO's was about 3 eV too low, and that of an oxide of Al and Ti 1.5 eV too high. So a change in the barrier for electrons between insulators was no better than predicting none.", "caveats": ["By our own rule, a cell is partly crystallised if its cations' strongest Bragg peak is over half a perfect crystal's. Glassy ones have 0.15 to 0.4 of it, and some lie between.", "The hybrid's gaps of these glasses can miss those of real films by about 2 eV either way. Silica's is 9.9 eV against a measured 8.9 (Afanas'ev and Stesmans, 2000), and MgO's barriers on GaN are 2.3 eV for holes and 0.1 for electrons, against a measured 1.2 and 2.8 (Supardan and colleagues, 2019)."], "quench_ps": 13.8, "partly_crystallised": false, "strongest_bragg_peak_of_the_cations": 0.384, "barriers_ev": {"electrons": -0.336, "holes": 2.031}, "r2scan_gap_at_one_k_point_ev": 1.654, "largest_force_left_ev_angstrom": 0.065, "structure_from_learned_potential": {"lattice_angstrom": [[9.228, 5.328, 0.0], [-9.228, 5.328, 0.0], [0.0, 0.0, 42.602]], "sites_fractional": [["Si", 0.0004, 0.4947, 0.6426], ["Si", 0.163, 0.8251, 0.6433], ["Si", 0.0008, 0.994, 0.6436], ["Si", 0.1622, 0.3247, 0.6434], ["Si", 0.3301, 0.6647, 0.6442], ["Si", 0.3323, 0.1644, 0.6426], ["Si", 0.5005, 0.4953, 0.6439], ["Si", 0.6607, 0.823, 0.645], ["Si", 0.5015, 0.9974, 0.6439], ["Si", 0.6614, 0.3259, 0.6432], ["Si", 0.8324, 0.6647, 0.6421], ["Si", 0.8301, 0.1626, 0.6431], ["C", 0.1649, 0.6623, 0.6277], ["C", 0.3314, 0.9952, 0.6299], ["C", 0.1649, 0.1616, 0.6279], ["C", 0.3316, 0.4962, 0.6306], ["C", 0.4978, 0.8291, 0.6292], ["C", 0.498, 0.3298, 0.6278], ["C", 0.6647, 0.6612, 0.628], ["C", 0.8312, 0.9941, 0.6304], ["C", 0.6656, 0.163, 0.6278], ["C", 0.8316, 0.4955, 0.6296], ["C", 0.9998, 0.8291, 0.6279], ["C", 0.9981, 0.3279, 0.6281], ["Si", 0.1665, 0.6661, 0.584], ["Si", 0.333, 0.999, 0.5847], ["Si", 0.1662, 0.1659, 0.584], ["Si", 0.3331, 0.4996, 0.585], ["Si", 0.4997, 0.8326, 0.5848], ["Si", 0.4997, 0.333, 0.584], ["Si", 0.666, 0.6658, 0.5842], ["Si", 0.8327, 0.9988, 0.5851], ["Si", 0.6665, 0.166, 0.5841], ["Si", 0.8328, 0.4991, 0.5846], ["Si", 0.0001, 0.8328, 0.5839], ["Si", 0.9997, 0.3323, 0.5841], ["C", 0.1667, 0.5, 0.5695], ["C", 0.3333, 0.8333, 0.5695], ["C", 0.1667, 1.0, 0.5695], ["C", 0.3333, 0.3333, 0.5695], ["C", 0.5, 0.6667, 0.5695], ["C", 0.5, 0.1667, 0.5695], ["C", 0.6667, 0.5, 0.5695], ["C", 0.8333, 0.8333, 0.5695], ["C", 0.6667, 1.0, 0.5695], ["C", 0.8333, 0.3333, 0.5695], ["C", 0.0, 0.6667, 0.5695], ["C", 0.0, 0.1667, 0.5695], ["Si", 0.1667, 0.5, 0.5251], ["Si", 0.3333, 0.8333, 0.5251], ["Si", 0.1667, 1.0, 0.5251], ["Si", 0.3333, 0.3333, 0.5251], ["Si", 0.5, 0.6667, 0.5251], ["Si", 0.5, 0.1667, 0.5251], ["Si", 0.6667, 0.5, 0.5251], ["Si", 0.8333, 0.8333, 0.5251], ["Si", 0.6667, 1.0, 0.5251], ["Si", 0.8333, 0.3333, 0.5251], ["Si", 0.0, 0.6667, 0.5251], ["Si", 0.0, 0.1667, 0.5251], ["C", 0.1667, 0.6667, 0.5103], ["C", 0.3333, 0.0, 0.5103], ["C", 0.1667, 0.1667, 0.5103], ["C", 0.3333, 0.5, 0.5103], ["C", 0.5, 0.8333, 0.5103], ["C", 0.5, 0.3333, 0.5103], ["C", 0.6667, 0.6667, 0.5103], ["C", 0.8333, 0.0, 0.5103], ["C", 0.6667, 0.1667, 0.5103], ["C", 0.8333, 0.5, 0.5103], ["C", 0.0, 0.8333, 0.5103], ["C", 0.0, 0.3333, 0.5103], ["Si", 0.1667, 0.6667, 0.4659], ["Si", 0.3333, 0.0, 0.4659], ["Si", 0.1667, 0.1667, 0.4659], ["Si", 0.3333, 0.5, 0.4659], ["Si", 0.5, 0.8333, 0.4659], ["Si", 0.5, 0.3333, 0.4659], ["Si", 0.6667, 0.6667, 0.4659], ["Si", 0.8333, 0.0, 0.4659], ["Si", 0.6667, 0.1667, 0.4659], ["Si", 0.8333, 0.5, 0.4659], ["Si", 0.0, 0.8333, 0.4659], ["Si", 0.0, 0.3333, 0.4659], ["C", 1.0, 0.5, 0.4513], ["C", 0.1667, 0.8333, 0.4513], ["C", 0.0, 0.0, 0.4513], ["C", 0.1667, 0.3333, 0.4513], ["C", 0.3333, 0.6667, 0.4513], ["C", 0.3333, 0.1667, 0.4513], ["C", 0.5, 0.5, 0.4513], ["C", 0.6667, 0.8333, 0.4513], ["C", 0.5, 1.0, 0.4513], ["C", 0.6667, 0.3333, 0.4513], ["C", 0.8333, 0.6667, 0.4513], ["C", 0.8333, 0.1667, 0.4513], ["Si", 1.0, 0.5, 0.4069], ["Si", 0.1667, 0.8333, 0.4069], ["Si", 0.0, 0.0, 0.4069], ["Si", 0.1667, 0.3333, 0.4069], ["Si", 0.3333, 0.6667, 0.4069], ["Si", 0.3333, 0.1667, 0.4069], ["Si", 0.5, 0.5, 0.4069], ["Si", 0.6667, 0.8333, 0.4069], ["Si", 0.5, 1.0, 0.4069], ["Si", 0.6667, 0.3333, 0.4069], ["Si", 0.8333, 0.6667, 0.4069], ["Si", 0.8333, 0.1667, 0.4069], ["C", 0.1667, 0.6667, 0.392], ["C", 0.3333, 0.0, 0.392], ["C", 0.1667, 0.1667, 0.392], ["C", 0.3333, 0.5, 0.392], ["C", 0.5, 0.8333, 0.392], ["C", 0.5, 0.3333, 0.392], ["C", 0.6667, 0.6667, 0.392], ["C", 0.8333, 0.0, 0.392], ["C", 0.6667, 0.1667, 0.392], ["C", 0.8333, 0.5, 0.392], ["C", 0.0, 0.8333, 0.392], ["C", 0.0, 0.3333, 0.392], ["H", 0.1667, 0.6667, 0.3669], ["H", 0.3333, 0.0, 0.3669], ["H", 0.1667, 0.1667, 0.3669], ["H", 0.3333, 0.5, 0.3669], ["H", 0.5, 0.8333, 0.3669], ["H", 0.5, 0.3333, 0.3669], ["H", 0.6667, 0.6667, 0.3669], ["H", 0.8333, 0.0, 0.3669], ["H", 0.6667, 0.1667, 0.3669], ["H", 0.8333, 0.5, 0.3669], ["H", 0.0, 0.8333, 0.3669], ["H", 0.0, 0.3333, 0.3669], ["Si", 0.0004, 0.5057, 0.0003], ["Si", 0.1645, 0.8374, 0.0015], ["Si", 0.0014, 0.0054, 0.0005], ["Si", 0.1673, 0.336, 0.9997], ["Si", 0.3274, 0.6704, 0.998], ["Si", 0.3316, 0.1693, 0.001], ["Si", 0.5035, 0.5051, 0.0], ["Si", 0.6624, 0.8353, 0.001], ["Si", 0.496, 0.0062, 0.9996], ["Si", 0.6661, 0.3385, 0.0006], ["Si", 0.8308, 0.6736, 0.9998], ["Si", 0.8329, 0.1727, 0.9988], ["C", 0.1646, 0.6703, 0.0153], ["C", 0.3306, 0.0033, 0.0156], ["C", 0.167, 0.1707, 0.0157], ["C", 0.3345, 0.5055, 0.013], ["C", 0.4955, 0.837, 0.0136], ["C", 0.4989, 0.3362, 0.0147], ["C", 0.6652, 0.6705, 0.016], ["C", 0.8321, 0.0042, 0.0136], ["C", 0.6657, 0.1706, 0.0145], ["C", 0.8329, 0.5054, 0.0145], ["C", 0.9982, 0.8373, 0.0149], ["C", 0.0007, 0.3378, 0.0143], ["Si", 0.1664, 0.667, 0.0592], ["Si", 0.3329, 0.0006, 0.0595], ["Si", 0.1668, 0.1673, 0.0594], ["Si", 0.3337, 0.5013, 0.0583], ["Si", 0.4987, 0.8337, 0.0585], ["Si", 0.4998, 0.3338, 0.0592], ["Si", 0.6663, 0.667, 0.0595], ["Si", 0.8332, 0.001, 0.0586], ["Si", 0.6666, 0.1672, 0.0588], ["Si", 0.8334, 0.501, 0.0589], ["Si", 0.9995, 0.8338, 0.0592], ["Si", 0.0001, 0.334, 0.0588], ["C", 0.1667, 0.5, 0.0738], ["C", 0.3333, 0.8333, 0.0738], ["C", 0.1667, 1.0, 0.0738], ["C", 0.3333, 0.3333, 0.0738], ["C", 0.5, 0.6667, 0.0738], ["C", 0.5, 0.1667, 0.0738], ["C", 0.6667, 0.5, 0.0738], ["C", 0.8333, 0.8333, 0.0738], ["C", 0.6667, 1.0, 0.0738], ["C", 0.8333, 0.3333, 0.0738], ["C", 0.0, 0.6667, 0.0738], ["C", 0.0, 0.1667, 0.0738], ["Si", 0.1667, 0.5, 0.1182], ["Si", 0.3333, 0.8333, 0.1182], ["Si", 0.1667, 1.0, 0.1182], ["Si", 0.3333, 0.3333, 0.1182], ["Si", 0.5, 0.6667, 0.1182], ["Si", 0.5, 0.1667, 0.1182], ["Si", 0.6667, 0.5, 0.1182], ["Si", 0.8333, 0.8333, 0.1182], ["Si", 0.6667, 1.0, 0.1182], ["Si", 0.8333, 0.3333, 0.1182], ["Si", 0.0, 0.6667, 0.1182], ["Si", 0.0, 0.1667, 0.1182], ["C", 0.1667, 0.6667, 0.133], ["C", 0.3333, 0.0, 0.133], ["C", 0.1667, 0.1667, 0.133], ["C", 0.3333, 0.5, 0.133], ["C", 0.5, 0.8333, 0.133], ["C", 0.5, 0.3333, 0.133], ["C", 0.6667, 0.6667, 0.133], ["C", 0.8333, 0.0, 0.133], ["C", 0.6667, 0.1667, 0.133], ["C", 0.8333, 0.5, 0.133], ["C", 0.0, 0.8333, 0.133], ["C", 0.0, 0.3333, 0.133], ["Si", 0.1667, 0.6667, 0.1773], ["Si", 0.3333, 0.0, 0.1773], ["Si", 0.1667, 0.1667, 0.1773], ["Si", 0.3333, 0.5, 0.1773], ["Si", 0.5, 0.8333, 0.1773], ["Si", 0.5, 0.3333, 0.1773], ["Si", 0.6667, 0.6667, 0.1773], ["Si", 0.8333, 0.0, 0.1773], ["Si", 0.6667, 0.1667, 0.1773], ["Si", 0.8333, 0.5, 0.1773], ["Si", 0.0, 0.8333, 0.1773], ["Si", 0.0, 0.3333, 0.1773], ["C", 1.0, 0.5, 0.192], ["C", 0.1667, 0.8333, 0.192], ["C", 0.0, 0.0, 0.192], ["C", 0.1667, 0.3333, 0.192], ["C", 0.3333, 0.6667, 0.192], ["C", 0.3333, 0.1667, 0.192], ["C", 0.5, 0.5, 0.192], ["C", 0.6667, 0.8333, 0.192], ["C", 0.5, 1.0, 0.192], ["C", 0.6667, 0.3333, 0.192], ["C", 0.8333, 0.6667, 0.192], ["C", 0.8333, 0.1667, 0.192], ["Si", 1.0, 0.5, 0.2364], ["Si", 0.1667, 0.8333, 0.2364], ["Si", 0.0, 0.0, 0.2364], ["Si", 0.1667, 0.3333, 0.2364], ["Si", 0.3333, 0.6667, 0.2364], ["Si", 0.3333, 0.1667, 0.2364], ["Si", 0.5, 0.5, 0.2364], ["Si", 0.6667, 0.8333, 0.2364], ["Si", 0.5, 1.0, 0.2364], ["Si", 0.6667, 0.3333, 0.2364], ["Si", 0.8333, 0.6667, 0.2364], ["Si", 0.8333, 0.1667, 0.2364], ["C", 0.1667, 0.6667, 0.2512], ["C", 0.3333, 0.0, 0.2512], ["C", 0.1667, 0.1667, 0.2512], ["C", 0.3333, 0.5, 0.2512], ["C", 0.5, 0.8333, 0.2512], ["C", 0.5, 0.3333, 0.2512], ["C", 0.6667, 0.6667, 0.2512], ["C", 0.8333, 0.0, 0.2512], ["C", 0.6667, 0.1667, 0.2512], ["C", 0.8333, 0.5, 0.2512], ["C", 0.0, 0.8333, 0.2512], ["C", 0.0, 0.3333, 0.2512], ["H", 0.1667, 0.6667, 0.2763], ["H", 0.3333, 0.0, 0.2763], ["H", 0.1667, 0.1667, 0.2763], ["H", 0.3333, 0.5, 0.2763], ["H", 0.5, 0.8333, 0.2763], ["H", 0.5, 0.3333, 0.2763], ["H", 0.6667, 0.6667, 0.2763], ["H", 0.8333, 0.0, 0.2763], ["H", 0.6667, 0.1667, 0.2763], ["H", 0.8333, 0.5, 0.2763], ["H", 0.0, 0.8333, 0.2763], ["H", 0.0, 0.3333, 0.2763], ["Ti", 0.1768, 0.7117, 0.9353], ["O", 0.9819, 0.5395, 0.8455], ["O", 0.9722, 0.4901, 0.7835], ["Ti", 0.1526, 0.1677, 0.9377], ["Ti", 0.1768, 0.1555, 0.7103], ["O", 0.5086, 0.5613, 0.849], ["Ti", 0.6829, 0.7049, 0.937], ["O", 0.6644, 0.492, 0.7296], ["O", 0.6729, 0.3493, 0.9618], ["Ti", 0.8643, 0.5523, 0.8813], ["O", 0.1504, 0.9765, 0.8456], ["O", 0.3323, 0.1796, 0.6811], ["O", 0.5154, 0.4911, 0.6825], ["O", 0.8269, 0.3212, 0.7297], ["O", 0.5193, 0.2049, 0.9118], ["O", 0.6755, 0.8849, 0.8577], ["O", 0.7118, 0.3944, 0.8529], ["Ti", 0.7346, 0.0152, 0.8212], ["O", 0.2745, 0.6443, 0.8059], ["Ti", 0.4004, 0.8053, 0.7807], ["O", 0.8187, 0.3751, 0.9021], ["O", 0.7879, 0.7993, 0.7349], ["O", 0.9956, 0.7787, 0.7963], ["O", 0.1368, 0.3597, 0.7899], ["Ga", 0.8382, 0.3466, 0.943], ["O", 0.2749, 0.8019, 0.8537], ["O", 0.666, 0.0032, 0.7356], ["O", 0.7245, 0.1034, 0.8928], ["O", 0.7155, 0.4003, 0.7857], ["Ti", 0.7114, 0.8826, 0.7589], ["Ti", 0.3667, 0.0398, 0.9308], ["O", 0.5296, 0.1843, 0.7327], ["O", 0.5313, 0.5103, 0.9616], ["O", 0.0215, 0.0221, 0.9623], ["O", 0.1263, 0.4731, 0.7302], ["O", 0.6443, 0.7938, 0.6822], ["O", 0.2153, 0.0715, 0.9079], ["Ti", 0.65, 0.1323, 0.7114], ["Ti", 0.137, 0.1165, 0.8706], ["O", 0.4779, 0.0198, 0.962], ["Ti", 0.1642, 0.6506, 0.7089], ["O", 0.6504, 0.819, 0.9628], ["Ti", 0.8154, 0.389, 0.8183], ["Ti", 0.5046, 0.3161, 0.7123], ["O", 0.3082, 0.6697, 0.6826], ["O", 0.2575, 0.2911, 0.8579], ["O", 0.8339, 0.1891, 0.9608], ["Ti", 0.0358, 0.1754, 0.7754], ["O", 0.1711, 0.3212, 0.9617], ["Ti", 0.3705, 0.4744, 0.8793], ["Ga", 0.6708, 0.6554, 0.7041], ["O", 0.4817, 0.105, 0.8529], ["Ti", 0.8204, 0.4726, 0.748], ["O", 0.6397, 0.306, 0.681], ["Ti", 0.1429, 0.5179, 0.7724], ["Ga", 0.9952, 0.8136, 0.7069], ["Ti", 0.6579, 0.7101, 0.8694], ["O", 0.0224, 0.9865, 0.6818], ["Ga", 0.1452, 0.9275, 0.7736], ["O", 0.1652, 0.8391, 0.9626], ["O", 0.5274, 0.6458, 0.9038], ["O", 0.519, 0.0083, 0.6817], ["O", 0.7859, 0.208, 0.8293], ["O", 0.0155, 0.4893, 0.6809], ["O", 0.979, 0.6473, 0.7301], ["O", 0.8201, 0.6901, 0.962], ["O", 0.5586, 0.943, 0.805], ["O", 0.2355, 0.534, 0.876], ["Ti", 0.3212, 0.9746, 0.8361], ["O", 0.1402, 0.2963, 0.6817], ["O", 0.2556, 0.7252, 0.7492], ["O", 0.3295, 0.1689, 0.9618], ["O", 0.1299, 0.9677, 0.7326], ["O", 0.0254, 0.6492, 0.9048], ["O", 0.0273, 0.1511, 0.9044], ["O", 0.9425, 0.0418, 0.8506], ["O", 0.9982, 0.5105, 0.9613], ["Ti", 0.9326, 0.8593, 0.8234], ["O", 0.8361, 0.7132, 0.8558], ["O", 0.7736, 0.8519, 0.8033], ["O", 0.144, 0.7983, 0.6821], ["O", 0.8273, 0.1747, 0.6818], ["O", 0.3275, 0.274, 0.7335], ["O", 0.7914, 0.8458, 0.907], ["O", 0.8422, 0.0842, 0.7823], ["O", 0.3738, 0.3601, 0.9134], ["Ga", 0.9874, 0.3139, 0.706], ["O", 0.3131, 0.8655, 0.9134], ["O", 0.0297, 0.1793, 0.7324], ["Ti", 0.8304, 0.0222, 0.8888], ["Ti", 0.1813, 0.616, 0.8463], ["O", 0.6891, 0.5331, 0.9078], ["O", 0.3108, 0.941, 0.7919], ["O", 0.5172, 0.7464, 0.7636], ["Ga", 0.6496, 0.2186, 0.8774], ["Ti", 0.5425, 0.3831, 0.9294], ["O", 0.2971, 0.6682, 0.9601], ["O", 0.8364, 0.6816, 0.6808], ["O", 0.0888, 0.0542, 0.7919]]}, "structure_after_r2scan": {"lattice_angstrom": [[9.228, 5.328, 0.0], [-9.228, 5.328, 0.0], [0.0, 0.0, 42.602]], "sites_fractional": [["Si", 0.0016, 0.4955, 0.6424], ["Si", 0.1635, 0.8256, 0.6432], ["Si", 0.0017, 0.9946, 0.6434], ["Si", 0.1634, 0.3251, 0.6432], ["Si", 0.3314, 0.6656, 0.6437], ["Si", 0.3334, 0.165, 0.6422], ["Si", 0.5015, 0.4953, 0.6437], ["Si", 0.6618, 0.8231, 0.645], ["Si", 0.5029, 0.9978, 0.6437], ["Si", 0.6625, 0.3261, 0.643], ["Si", 0.8336, 0.665, 0.6418], ["Si", 0.8315, 0.1635, 0.6429], ["C", 0.1657, 0.663, 0.6276], ["C", 0.3324, 0.9956, 0.6301], ["C", 0.1659, 0.1621, 0.6279], ["C", 0.3325, 0.4966, 0.6306], ["C", 0.4993, 0.8298, 0.6291], ["C", 0.4991, 0.33, 0.6278], ["C", 0.6656, 0.6615, 0.6279], ["C", 0.8319, 0.9946, 0.6305], ["C", 0.6666, 0.1634, 0.6277], ["C", 0.8326, 0.4957, 0.6296], ["C", 0.0005, 0.8297, 0.6278], ["C", 0.9993, 0.3286, 0.6281], ["Si", 0.1666, 0.6663, 0.5839], ["Si", 0.3331, 0.9989, 0.5847], ["Si", 0.1663, 0.1658, 0.584], ["Si", 0.3333, 0.4996, 0.5849], ["Si", 0.5, 0.8327, 0.5847], ["Si", 0.5, 0.3331, 0.584], ["Si", 0.6662, 0.6657, 0.5841], ["Si", 0.8328, 0.9987, 0.5851], ["Si", 0.6666, 0.166, 0.584], ["Si", 0.833, 0.499, 0.5845], ["Si", 0.0002, 0.8329, 0.5839], ["Si", 0.9998, 0.3324, 0.584], ["C", 0.1667, 0.5, 0.5695], ["C", 0.3333, 0.8333, 0.5695], ["C", 0.1667, 1.0, 0.5695], ["C", 0.3333, 0.3333, 0.5695], ["C", 0.5, 0.6667, 0.5695], ["C", 0.5, 0.1667, 0.5695], ["C", 0.6667, 0.5, 0.5695], ["C", 0.8333, 0.8333, 0.5695], ["C", 0.6667, 1.0, 0.5695], ["C", 0.8333, 0.3333, 0.5695], ["C", 0.0, 0.6667, 0.5695], ["C", 0.0, 0.1667, 0.5695], ["Si", 0.1667, 0.5, 0.5251], ["Si", 0.3333, 0.8333, 0.5251], ["Si", 0.1667, 1.0, 0.5251], ["Si", 0.3333, 0.3333, 0.5251], ["Si", 0.5, 0.6667, 0.5251], ["Si", 0.5, 0.1667, 0.5251], ["Si", 0.6667, 0.5, 0.5251], ["Si", 0.8333, 0.8333, 0.5251], ["Si", 0.6667, 1.0, 0.5251], ["Si", 0.8333, 0.3333, 0.5251], ["Si", 0.0, 0.6667, 0.5251], ["Si", 0.0, 0.1667, 0.5251], ["C", 0.1667, 0.6667, 0.5103], ["C", 0.3333, 0.0, 0.5103], ["C", 0.1667, 0.1667, 0.5103], ["C", 0.3333, 0.5, 0.5103], ["C", 0.5, 0.8333, 0.5103], ["C", 0.5, 0.3333, 0.5103], ["C", 0.6667, 0.6667, 0.5103], ["C", 0.8333, 0.0, 0.5103], ["C", 0.6667, 0.1667, 0.5103], ["C", 0.8333, 0.5, 0.5103], ["C", 0.0, 0.8333, 0.5103], ["C", 0.0, 0.3333, 0.5103], ["Si", 0.1667, 0.6667, 0.4659], ["Si", 0.3333, 0.0, 0.4659], ["Si", 0.1667, 0.1667, 0.4659], ["Si", 0.3333, 0.5, 0.4659], ["Si", 0.5, 0.8333, 0.4659], ["Si", 0.5, 0.3333, 0.4659], ["Si", 0.6667, 0.6667, 0.4659], ["Si", 0.8333, 0.0, 0.4659], ["Si", 0.6667, 0.1667, 0.4659], ["Si", 0.8333, 0.5, 0.4659], ["Si", 0.0, 0.8333, 0.4659], ["Si", 0.0, 0.3333, 0.4659], ["C", 1.0, 0.5, 0.4513], ["C", 0.1667, 0.8333, 0.4513], ["C", 0.0, 0.0, 0.4513], ["C", 0.1667, 0.3333, 0.4513], ["C", 0.3333, 0.6667, 0.4513], ["C", 0.3333, 0.1667, 0.4513], ["C", 0.5, 0.5, 0.4513], ["C", 0.6667, 0.8333, 0.4513], ["C", 0.5, 1.0, 0.4513], ["C", 0.6667, 0.3333, 0.4513], ["C", 0.8333, 0.6667, 0.4513], ["C", 0.8333, 0.1667, 0.4513], ["Si", 1.0, 0.5, 0.4069], ["Si", 0.1667, 0.8333, 0.4069], ["Si", 0.0, 0.0, 0.4069], ["Si", 0.1667, 0.3333, 0.4069], ["Si", 0.3333, 0.6667, 0.4069], ["Si", 0.3333, 0.1667, 0.4069], ["Si", 0.5, 0.5, 0.4069], ["Si", 0.6667, 0.8333, 0.4069], ["Si", 0.5, 1.0, 0.4069], ["Si", 0.6667, 0.3333, 0.4069], ["Si", 0.8333, 0.6667, 0.4069], ["Si", 0.8333, 0.1667, 0.4069], ["C", 0.1667, 0.6667, 0.392], ["C", 0.3333, 0.0, 0.392], ["C", 0.1667, 0.1667, 0.392], ["C", 0.3333, 0.5, 0.392], ["C", 0.5, 0.8333, 0.392], ["C", 0.5, 0.3333, 0.392], ["C", 0.6667, 0.6667, 0.392], ["C", 0.8333, 0.0, 0.392], ["C", 0.6667, 0.1667, 0.392], ["C", 0.8333, 0.5, 0.392], ["C", 0.0, 0.8333, 0.392], ["C", 0.0, 0.3333, 0.392], ["H", 0.1667, 0.6667, 0.3669], ["H", 0.3333, 0.0, 0.3669], ["H", 0.1667, 0.1667, 0.3669], ["H", 0.3333, 0.5, 0.3669], ["H", 0.5, 0.8333, 0.3669], ["H", 0.5, 0.3333, 0.3669], ["H", 0.6667, 0.6667, 0.3669], ["H", 0.8333, 0.0, 0.3669], ["H", 0.6667, 0.1667, 0.3669], ["H", 0.8333, 0.5, 0.3669], ["H", 0.0, 0.8333, 0.3669], ["H", 0.0, 0.3333, 0.3669], ["Si", 0.0023, 0.5059, 0.0004], ["Si", 0.1667, 0.8376, 0.0014], ["Si", 0.0028, 0.0051, 0.0004], ["Si", 0.1687, 0.3355, 0.9996], ["Si", 0.3295, 0.67, 0.9983], ["Si", 0.3335, 0.1691, 0.001], ["Si", 0.5054, 0.5051, 0.9998], ["Si", 0.6644, 0.8354, 0.0008], ["Si", 0.4987, 0.0062, 0.9999], ["Si", 0.668, 0.3384, 0.0007], ["Si", 0.8329, 0.6733, 0.9999], ["Si", 0.8343, 0.1726, 0.9989], ["C", 0.1666, 0.6707, 0.0152], ["C", 0.3326, 0.0033, 0.0156], ["C", 0.1683, 0.1703, 0.0156], ["C", 0.336, 0.5049, 0.0128], ["C", 0.4977, 0.8369, 0.0136], ["C", 0.5005, 0.3363, 0.0145], ["C", 0.6669, 0.6706, 0.0158], ["C", 0.8336, 0.0041, 0.0134], ["C", 0.6674, 0.1706, 0.0146], ["C", 0.8345, 0.5055, 0.0145], ["C", 0.0003, 0.8373, 0.0147], ["C", 0.0024, 0.3378, 0.0143], ["Si", 0.1666, 0.6671, 0.0592], ["Si", 0.3331, 0.0004, 0.0594], ["Si", 0.1669, 0.1671, 0.0594], ["Si", 0.334, 0.5011, 0.0583], ["Si", 0.499, 0.8336, 0.0586], ["Si", 0.5, 0.3337, 0.0591], ["Si", 0.6665, 0.667, 0.0594], ["Si", 0.8334, 0.0009, 0.0586], ["Si", 0.6668, 0.1672, 0.0589], ["Si", 0.8336, 0.501, 0.059], ["Si", 0.9999, 0.8338, 0.0591], ["Si", 0.0004, 0.3339, 0.0587], ["C", 0.1667, 0.5, 0.0738], ["C", 0.3333, 0.8333, 0.0738], ["C", 0.1667, 1.0, 0.0738], ["C", 0.3333, 0.3333, 0.0738], ["C", 0.5, 0.6667, 0.0738], ["C", 0.5, 0.1667, 0.0738], ["C", 0.6667, 0.5, 0.0738], ["C", 0.8333, 0.8333, 0.0738], ["C", 0.6667, 1.0, 0.0738], ["C", 0.8333, 0.3333, 0.0738], ["C", 0.0, 0.6667, 0.0738], ["C", 0.0, 0.1667, 0.0738], ["Si", 0.1667, 0.5, 0.1182], ["Si", 0.3333, 0.8333, 0.1182], ["Si", 0.1667, 1.0, 0.1182], ["Si", 0.3333, 0.3333, 0.1182], ["Si", 0.5, 0.6667, 0.1182], ["Si", 0.5, 0.1667, 0.1182], ["Si", 0.6667, 0.5, 0.1182], ["Si", 0.8333, 0.8333, 0.1182], ["Si", 0.6667, 1.0, 0.1182], ["Si", 0.8333, 0.3333, 0.1182], ["Si", 0.0, 0.6667, 0.1182], ["Si", 0.0, 0.1667, 0.1182], ["C", 0.1667, 0.6667, 0.133], ["C", 0.3333, 0.0, 0.133], ["C", 0.1667, 0.1667, 0.133], ["C", 0.3333, 0.5, 0.133], ["C", 0.5, 0.8333, 0.133], ["C", 0.5, 0.3333, 0.133], ["C", 0.6667, 0.6667, 0.133], ["C", 0.8333, 0.0, 0.133], ["C", 0.6667, 0.1667, 0.133], ["C", 0.8333, 0.5, 0.133], ["C", 0.0, 0.8333, 0.133], ["C", 0.0, 0.3333, 0.133], ["Si", 0.1667, 0.6667, 0.1773], ["Si", 0.3333, 0.0, 0.1773], ["Si", 0.1667, 0.1667, 0.1773], ["Si", 0.3333, 0.5, 0.1773], ["Si", 0.5, 0.8333, 0.1773], ["Si", 0.5, 0.3333, 0.1773], ["Si", 0.6667, 0.6667, 0.1773], ["Si", 0.8333, 0.0, 0.1773], ["Si", 0.6667, 0.1667, 0.1773], ["Si", 0.8333, 0.5, 0.1773], ["Si", 0.0, 0.8333, 0.1773], ["Si", 0.0, 0.3333, 0.1773], ["C", 1.0, 0.5, 0.192], ["C", 0.1667, 0.8333, 0.192], ["C", 0.0, 0.0, 0.192], ["C", 0.1667, 0.3333, 0.192], ["C", 0.3333, 0.6667, 0.192], ["C", 0.3333, 0.1667, 0.192], ["C", 0.5, 0.5, 0.192], ["C", 0.6667, 0.8333, 0.192], ["C", 0.5, 1.0, 0.192], ["C", 0.6667, 0.3333, 0.192], ["C", 0.8333, 0.6667, 0.192], ["C", 0.8333, 0.1667, 0.192], ["Si", 1.0, 0.5, 0.2364], ["Si", 0.1667, 0.8333, 0.2364], ["Si", 0.0, 0.0, 0.2364], ["Si", 0.1667, 0.3333, 0.2364], ["Si", 0.3333, 0.6667, 0.2364], ["Si", 0.3333, 0.1667, 0.2364], ["Si", 0.5, 0.5, 0.2364], ["Si", 0.6667, 0.8333, 0.2364], ["Si", 0.5, 1.0, 0.2364], ["Si", 0.6667, 0.3333, 0.2364], ["Si", 0.8333, 0.6667, 0.2364], ["Si", 0.8333, 0.1667, 0.2364], ["C", 0.1667, 0.6667, 0.2512], ["C", 0.3333, 0.0, 0.2512], ["C", 0.1667, 0.1667, 0.2512], ["C", 0.3333, 0.5, 0.2512], ["C", 0.5, 0.8333, 0.2512], ["C", 0.5, 0.3333, 0.2512], ["C", 0.6667, 0.6667, 0.2512], ["C", 0.8333, 0.0, 0.2512], ["C", 0.6667, 0.1667, 0.2512], ["C", 0.8333, 0.5, 0.2512], ["C", 0.0, 0.8333, 0.2512], ["C", 0.0, 0.3333, 0.2512], ["H", 0.1667, 0.6667, 0.2763], ["H", 0.3333, 0.0, 0.2763], ["H", 0.1667, 0.1667, 0.2763], ["H", 0.3333, 0.5, 0.2763], ["H", 0.5, 0.8333, 0.2763], ["H", 0.5, 0.3333, 0.2763], ["H", 0.6667, 0.6667, 0.2763], ["H", 0.8333, 0.0, 0.2763], ["H", 0.6667, 0.1667, 0.2763], ["H", 0.8333, 0.5, 0.2763], ["H", 0.0, 0.8333, 0.2763], ["H", 0.0, 0.3333, 0.2763], ["Ti", 0.1826, 0.7113, 0.9357], ["O", 0.9928, 0.541, 0.8451], ["O", 0.9813, 0.4926, 0.7828], ["Ti", 0.1564, 0.1657, 0.9382], ["Ti", 0.1797, 0.1567, 0.7096], ["O", 0.5196, 0.5578, 0.8482], ["Ti", 0.689, 0.7061, 0.9373], ["O", 0.6671, 0.4928, 0.7295], ["O", 0.6765, 0.3495, 0.9617], ["Ti", 0.8747, 0.5518, 0.8806], ["O", 0.1687, 0.9794, 0.8448], ["O", 0.335, 0.1817, 0.6809], ["O", 0.5176, 0.4898, 0.6824], ["O", 0.8318, 0.3249, 0.7293], ["O", 0.5252, 0.2038, 0.9117], ["O", 0.6884, 0.882, 0.8564], ["O", 0.724, 0.392, 0.8527], ["Ti", 0.7408, 0.0127, 0.8202], ["O", 0.2845, 0.648, 0.8046], ["Ti", 0.4093, 0.8083, 0.779], ["O", 0.8254, 0.3747, 0.9026], ["O", 0.8015, 0.8023, 0.7332], ["O", 0.0086, 0.7821, 0.7961], ["O", 0.1416, 0.3603, 0.7894], ["Ga", 0.8432, 0.3486, 0.9436], ["O", 0.2885, 0.804, 0.8534], ["O", 0.6752, 0.0066, 0.7345], ["O", 0.7393, 0.1055, 0.89], ["O", 0.7242, 0.4028, 0.7859], ["Ti", 0.7224, 0.8869, 0.7568], ["Ti", 0.372, 0.0377, 0.9312], ["O", 0.534, 0.1857, 0.7327], ["O", 0.5357, 0.5109, 0.9613], ["O", 0.0234, 0.0199, 0.962], ["O", 0.1322, 0.4762, 0.7295], ["O", 0.6451, 0.7929, 0.6823], ["O", 0.2227, 0.0697, 0.908], ["Ti", 0.6537, 0.1357, 0.7105], ["Ti", 0.1509, 0.1139, 0.8705], ["O", 0.4832, 0.0192, 0.9621], ["Ti", 0.1684, 0.6546, 0.7078], ["O", 0.6542, 0.8196, 0.9624], ["Ti", 0.8264, 0.389, 0.8174], ["Ti", 0.5064, 0.317, 0.7123], ["O", 0.3123, 0.6742, 0.6821], ["O", 0.2695, 0.2889, 0.8574], ["O", 0.8358, 0.189, 0.9608], ["Ti", 0.042, 0.1759, 0.775], ["O", 0.1738, 0.3195, 0.9615], ["Ti", 0.3803, 0.4724, 0.8784], ["Ga", 0.673, 0.6546, 0.7033], ["O", 0.4964, 0.1075, 0.8522], ["Ti", 0.8256, 0.4758, 0.7476], ["O", 0.6415, 0.3054, 0.681], ["Ti", 0.1512, 0.5194, 0.7716], ["Ga", 0.9925, 0.8156, 0.7075], ["Ti", 0.6669, 0.7065, 0.869], ["O", 0.0246, 0.9887, 0.6817], ["Ga", 0.1562, 0.9326, 0.7731], ["O", 0.1702, 0.8404, 0.9623], ["O", 0.5351, 0.6444, 0.903], ["O", 0.5226, 0.0096, 0.6816], ["O", 0.8022, 0.2091, 0.8264], ["O", 0.0196, 0.4918, 0.6808], ["O", 0.9825, 0.6499, 0.7303], ["O", 0.8242, 0.6891, 0.9618], ["O", 0.5634, 0.9425, 0.8052], ["O", 0.2465, 0.5327, 0.8739], ["Ti", 0.3369, 0.9766, 0.8351], ["O", 0.1424, 0.297, 0.6816], ["O", 0.2658, 0.7287, 0.7478], ["O", 0.3323, 0.1677, 0.9617], ["O", 0.1344, 0.9709, 0.7323], ["O", 0.0341, 0.6465, 0.9043], ["O", 0.0371, 0.1507, 0.9039], ["O", 0.9574, 0.0357, 0.8507], ["O", 0.0025, 0.5124, 0.9614], ["Ti", 0.9403, 0.8585, 0.8229], ["O", 0.8457, 0.7109, 0.8555], ["O", 0.7848, 0.852, 0.8023], ["O", 0.1432, 0.7988, 0.6821], ["O", 0.8303, 0.1788, 0.6816], ["O", 0.3303, 0.2755, 0.7333], ["O", 0.7999, 0.8443, 0.9067], ["O", 0.8467, 0.0794, 0.7809], ["O", 0.3811, 0.3602, 0.9131], ["Ga", 0.9921, 0.3175, 0.7055], ["O", 0.3179, 0.8643, 0.9134], ["O", 0.0325, 0.1807, 0.7323], ["Ti", 0.8432, 0.021, 0.888], ["Ti", 0.1929, 0.6192, 0.8451], ["O", 0.6951, 0.5326, 0.9071], ["O", 0.3222, 0.9444, 0.7906], ["O", 0.5292, 0.7512, 0.7624], ["Ga", 0.658, 0.2195, 0.8782], ["Ti", 0.5497, 0.3837, 0.9292], ["O", 0.3017, 0.6679, 0.9602], ["O", 0.838, 0.6813, 0.6805], ["O", 0.0972, 0.0563, 0.7915]]}, "definitions": "The barrier for holes is the channel's valence edge less the insulator's, and that for electrons is the insulator's conduction edge less the channel's. By our own rule, the glass's valence edge passes over one filled level for every 20 anions, which in oxides usually puts it 0.2 to 0.7 eV under the highest, and with nitrogen can put it further. Its conduction edge passes over up to as many empty levels that are spread over fewer than ten atoms.", "run_times": ["r²SCAN and HSE06 on the channel's crystal (8 atoms): 8 s on 16 vCPUs (Intel Xeon).", "melt, quench and vibrations of the glass with PET-MAD, 6 runs (116 atoms): 2,723 to 2,980 s each on 4 vCPUs (AMD EPYC).", "r²SCAN relaxation of the glass in the DFT code, 6 runs (116 atoms): 163 to 1,344 s each on 16 vCPUs (AMD EPYC).", "levels of the glass in the DFT code, once with HSE06 and twice with dielectric-dependent PBE0, 6 runs (116 atoms): 419 to 991 s each on 16 vCPUs (AMD EPYC, Intel Xeon).", "melt and quench of the insulator on the channel with PET-MAD, 10 runs (267 atoms): 665 to 1,457 s each on 16 vCPUs (AMD EPYC, Intel Xeon).", "r²SCAN relaxation of the stack in the DFT code, 10 runs (363 atoms): 190 to 359 s each on 16 vCPUs (AMD EPYC, Intel Xeon)."]}